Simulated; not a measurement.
{"formula": "Na2HfSi2O7", "space_group": "P-1", "property": "orbital make-up of the electronic states", "method": {"name": "r²SCAN, with Löwdin's projections of the states", "program": "our DFT code", "known_error": "In our tests on 61 crystals, our DFT code and VASP agreed within 0.05 eV on a centre and 1 point on a share nine times in ten, but another choice of orbitals often changes a share by 10 to 60% of itself, and typically moves a centre by 0.1 eV, or by 0.3 for an early metal's d and 0.7 for a metal's p."}, "notes": ["Our DFT code projects the states on free atoms' orbitals, made orthogonal by Löwdin's method, and our own script averages over energy, so counts and shares are approximate.", "A shell's centre is the mean energy of the middle 80% of its filled states, over all its element's atoms, and its marks are the means around their 10% and 90% points. Its count includes its share of the bonds, so a formally empty shell has one too.", "What a shell has below the lowest energy that is counted, as in the 2s bands of N, O and F, is left out, so its count can be short.", "Energies are from the valence-band top, and states are counted down to −12 eV. A shell may have gaps between its marks, so its centre is a mean and needn't be a level. Weight in a distant band can pull a mark far out, and the centre too.", "The shares of the highest filled and the lowest empty state are means over any states that are degenerate with them. Those within 0.3 eV can differ, since a flatter band nearby can outweigh that state.", "These states are calculated without spin–orbit coupling, which would split Hf 5d.", "The remaining notes are on the crystal's structure and ground state.", "The gap in r²SCAN is typically 20 to 30% too narrow, by our tests."], "caution": "Some of these results are doubtful; see the notes after them.", "structure": {"cell": {"a": 5.43, "b": 6.558, "c": 8.839, "alpha": 70.98, "beta": 87.72, "gamma": 86.04}, "sites": [["Na", "2i", 0.2399, 0.3875, 0.1057], ["Na", "2i", 0.2604, 0.1539, 0.5072], ["Hf", "2i", 0.2783, 0.7925, 0.2725], ["Si", "2i", 0.1867, 0.5606, 0.6643], ["Si", "2i", 0.2737, 0.8516, 0.8549], ["O", "2i", 0.0363, 0.0092, 0.7863], ["O", "2i", 0.0978, 0.5062, 0.326], ["O", "2i", 0.2196, 0.6139, 0.8348], ["O", "2i", 0.2167, 0.7804, 0.5138], ["O", "2i", 0.3218, 0.7849, 0.0438], ["O", "2i", 0.3879, 0.3713, 0.6627], ["O", "2i", 0.4738, 0.0701, 0.2463]], "relaxed_in": "r²SCAN", "starting_structure": "a calculated one from the Materials Cloud three-dimensional crystals database, as copied in the data set Massive Atomic Diversity"}, "values": {"filled_shells": {"Hf 5d": {"electrons_per_atom": 1.7, "centre_eV": -3.26, "lower_mark_eV": -5.3, "upper_mark_eV": -1.3}, "Si 3p": {"electrons_per_atom": 0.9, "centre_eV": -3.97, "lower_mark_eV": -5.7, "upper_mark_eV": -1.7}, "O 2p": {"electrons_per_atom": 5.1, "centre_eV": -2.33, "lower_mark_eV": -5.2, "upper_mark_eV": -0.5}}, "shares_within_0.3_eV_of_the_valence_band_top_percent": {"O 2p": 98, "the rest": 1}, "shares_within_0.3_eV_of_the_conduction_band_bottom_percent": {"Hf 5d": 3, "O 2p": 3, "Si 3p": 2, "the rest": 92}, "shares_of_the_highest_filled_state_percent": {"O 2p": 99, "the rest": 1}, "shares_of_the_lowest_empty_state_percent": {"Hf 5d": 2, "Si 3p": 1, "O 2p": 1, "the rest": 96}}, "ground_state": {"method": "r²SCAN", "program": "our DFT code", "energy_above_hull_meV_per_atom": 0, "magnetic_order": "none"}, "notes_on_the_results": {"notes": ["The rest of the states lies in shells that aren't named, such as most elements' outer s, or in no orbital, as between the atoms. At the conduction-band bottom it is so large that the named shells are a poor description. Most metals' empty p shells aren't projected on, so their neighbours' counts and shares take in part of that weight."]}, "run_times": {"this_property": ["Our DFT code, r²SCAN single point with density of states (24 atoms, 60 k-points, 630-point k-mesh for the density of states): 70 s on 16 vCPUs (AMD EPYC)."]}}